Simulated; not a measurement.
{"formula": "AuSb3", "space_group": "R-3m", "property": "orbital make-up of the electronic states", "method": {"name": "r²SCAN+rVV10, with Löwdin's projections of the states", "program": "our DFT code", "known_error": "In our tests on 61 crystals, our DFT code and VASP agreed within 0.05 eV on a centre and 1 point on a share nine times in ten, but another choice of orbitals often changes a share by 10 to 60% of itself, and typically moves a centre by 0.1 eV, or by 0.3 for an early metal's d and 0.7 for a metal's p."}, "notes": ["Our DFT code projects the states on free atoms' orbitals, made orthogonal by Löwdin's method, and our own script averages over energy, so counts and shares are approximate.", "A shell's centre is the mean energy of the middle 80% of its filled states, over all its element's atoms, and its marks are the means around their 10% and 90% points. Its count includes its share of the bonds, so a formally empty shell has one too.", "Energies are from the Fermi level, and states are counted down to −12 eV, or −17 for Sb 5s and Sb 5p. A shell may have gaps between its marks, so its centre is a mean and needn't be a level. Weight in a distant band can pull a mark far out, and the centre too.", "Densities of states are of both spins, and are converged to about 5%, except beside narrow peaks and in dips. Those at the Fermi level are averaged over about 0.1 eV, so beside a steep edge they take in its tail.", "The rest of the states lies in shells that aren't named, such as most elements' outer s, or in no orbital, as between the atoms. Most metals' empty p shells aren't projected on, so their neighbours' counts and shares take in part of that weight.", "These states are calculated without spin–orbit coupling, which would split Au 5d and Sb 5p."], "structure": {"cell": {"a": 4.166, "c": 20.38}, "sites": [["Au", "3a", 0, 0, 0], ["Sb", "3b", 0, 0, 0.5], ["Sb", "6c", 0, 0, 0.259]], "relaxed_in": "r²SCAN+rVV10", "starting_structure": "a calculated one from the Alexandria database"}, "values": {"filled_shells": {"Au 5d": {"electrons_per_atom": 9.6, "centre_eV": -4.97, "lower_mark_eV": -5.9, "upper_mark_eV": -3.5}, "Sb 5s": {"electrons_per_atom": 1.8, "centre_eV": -9.25, "lower_mark_eV": -11.8, "upper_mark_eV": -3.3}, "Sb 5p": {"electrons_per_atom": 3.2, "centre_eV": -3.35, "lower_mark_eV": -7.8, "upper_mark_eV": -0.7}}, "states_at_the_fermi_level_per_eV_per_atom": 0.45, "mean_states_per_eV_per_atom_in_ranges_from_the_fermi_level": {"−1.5 to 0 eV": 0.48, "−0.3 to 0 eV": 0.46, "0 to 0.3 eV": 0.45, "0 to 1.5 eV": 0.43}, "shares_at_the_fermi_level_percent": {"Sb 5p": 77, "Sb 5s": 8, "Au 5d": 6, "the rest": 8}, "states_at_the_fermi_level_per_eV_per_atom_of_its_element": {"Au 5d": 0.11, "Sb 5s": 0.05, "Sb 5p": 0.47}}, "ground_state": {"method": "r²SCAN+rVV10", "program": "our DFT code", "energy_above_hull_meV_per_atom": 43, "magnetic_order": "none"}, "notes_on_the_results": {"notes": ["Within 1.5 eV of the Fermi level the density of states, per eV and atom and averaged over about 0.1 eV, is highest (0.59) at the lower end of that range. Within 1.5 eV of the Fermi level it is lowest (0.37) at +1.35 eV."]}, "run_times": {"this_property": ["Our DFT code, r²SCAN+rVV10 single point with density of states (4 atoms, 10×10×10 k-mesh, 19×19×19 k-mesh for the density of states): 43 s on 16 vCPUs (Intel Xeon)."]}}